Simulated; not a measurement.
{"formula": "AgAlCr4S8", "space_group": "F-43m", "property": "lattice thermal conductivity", "of": {"temperature_K": 600}, "method": {"name": "the phonons' Boltzmann equation with three-phonon, four-phonon and isotope scattering but none by spins, and wave-like tunnelling between branches, on forces from r²SCAN", "program": "The DFT code, phono3py 4.13 and FourPhonon 1.3, with our own scripts for the force constants", "known_error": "In our test of r²SCAN near 300 K on 44 crystals that are bonded in three dimensions, it lay typically 13% above single crystals' measured values and 50% above polycrystals', and one in ten was off by a factor of 2. None of those was a metal or a magnet, or held hydrogen."}, "notes": ["The crystal is taken as perfectly ordered, and any mixing of its elements on one kind of site, as in a solid solution, would usually lower the conductivity, and greatly if their masses differ widely.", "The conductivity is a mean over directions, for the perfect lattice as it is at 0 K, whether or not that survives to this temperature.", "The force constants were fitted to the forces in 28 randomly displaced supercells, with Born charges found by perturbation theory with PBEsol+U, on the crystal as relaxed in that, with a U of 2.8 eV on Cr.", "The strongest bonds set the cubic forces' share, which says little of a loosely held atom.", "The carriers' medians are weighted by the heat that each mode carries, and that of the free path needn't be the product of the other two. These medians follow whichever modes still carry the heat, so more scattering can raise them.", "Branches are counted from the lowest at each wavevector.", "The phonons' mesh has 729 wavevectors, and a listed mode's share of the heat is that of all its equivalent wavevectors together. The modes nearest Γ also stand for the longer waves that the mesh misses, so their shares, and those of the lowest frequencies, depend on the mesh.", "Tunnelling between branches is in the conductivity, and is left out of the shares of the heat and of the medians.", "An element's sites are numbered in the order in which the structure lists them.", "The heat capacity and the diffusivity too are the vibrations' alone.", "Wavevectors q are in the reciprocal axes of the conventional cell.", "The remaining notes are on the crystal's structure and ground state.", "r²SCAN can choose the wrong magnetic order, or give one to a crystal that really has none."], "caution": "The crystal's structure or ground state is in some doubt; see the notes after the results.", "structure": {"cell": {"a": 10.09}, "sites": [["Ag", "4a", 0, 0, 0], ["Al", "4c", 0.25, 0.25, 0.25], ["Cr", "16e", 0.628, 0.628, 0.628], ["S", "16e", 0.3816, 0.3816, 0.3816], ["S", "16e", 0.8607, 0.8607, 0.8607]], "relaxed_in": "r²SCAN", "starting_structure": "a calculated one from the Materials Project"}, "values": {"conductivity_W_per_m_K": 3.7, "isotopically_pure_conductivity_W_per_m_K": 3.7, "conductivity_in_100_nm_grains_W_per_m_K": 2.2, "frequency_below_which_heat_is_carried_in_100_nm_grains_cm-1": {"50%": 60, "90%": 207}, "percent_of_heat_by_the_lowest_three_branches_in_100_nm_grains": 63, "lattice_thermal_diffusivity_mm2_per_s": 1.7, "isochoric_heat_capacity_MJ_per_m3_K": 2.18, "heat_carriers": {"median_free_path_nm": 50, "median_speed_km_per_s": 2.9, "median_lifetime_ps": 19, "percent_of_heat_capacity_that_carries_half_the_heat": 0.34}, "frequency_below_which_heat_is_carried_cm-1": {"50%": 40, "90%": 170}, "percent_of_heat_by_frequency_cm-1": {"0 to 25": 25, "25 to 50": 35, "50 to 75": 17, "75 to 100": 2, "100 to 125": 6, "125 to 150": 4, "150 to 175": 3, "175 to 200": 2, "200 to 225": 3, "over 225": 3}, "percent_of_heat_by_branch": {"1": 26, "2": 30, "3": 22, "4": 1, "5": 3, "6": 3, "7 to 42": 16}, "modes_that_carry_the_most_heat": [{"branch": 3, "at": "q = (1/9, 1/9, 1/9)", "equivalent_wavevectors": 8, "frequency_cm-1": 39, "speed_km_per_s": 5.9, "lifetime_ps": 34, "percent_of_heat": 11.3}, {"branch": 1, "at": "q = (1/9, 1/9, 1/9)", "equivalent_wavevectors": 8, "frequency_cm-1": 19, "speed_km_per_s": 2.9, "lifetime_ps": 110, "percent_of_heat": 8.8}, {"branch": 2, "at": "q = (1/9, 1/9, 1/9)", "equivalent_wavevectors": 8, "frequency_cm-1": 19, "speed_km_per_s": 2.9, "lifetime_ps": 110, "percent_of_heat": 8.8}, {"branch": 3, "at": "q = (2/9, 0, 0)", "equivalent_wavevectors": 6, "frequency_cm-1": 43, "speed_km_per_s": 5.6, "lifetime_ps": 22, "percent_of_heat": 4.6}, {"branch": 2, "at": "q = (2/9, 0, 0)", "equivalent_wavevectors": 6, "frequency_cm-1": 24, "speed_km_per_s": 3.1, "lifetime_ps": 55, "percent_of_heat": 3.5}, {"branch": 1, "at": "q = (2/9, 0, 0)", "equivalent_wavevectors": 6, "frequency_cm-1": 24, "speed_km_per_s": 3.1, "lifetime_ps": 55, "percent_of_heat": 3.5}, {"branch": 2, "at": "q = (1/3, 1/9, 1/9)", "equivalent_wavevectors": 24, "frequency_cm-1": 37, "speed_km_per_s": 2.7, "lifetime_ps": 22, "percent_of_heat": 3.2}, {"branch": 2, "at": "q = (2/9, 2/9, 0)", "equivalent_wavevectors": 12, "frequency_cm-1": 33, "speed_km_per_s": 3.1, "lifetime_ps": 30, "percent_of_heat": 3.1}], "heat_capacity_weighted_anharmonic_linewidth_percent_of_frequency": 1.6, "cubic_forces_at_classical_thermal_displacements_percent_of_harmonic": 23, "four_phonon_percent_of_heat_carrying_phonons_scattering": 11, "tunnelling_percent_of_conductivity": 6}, "ground_state": {"method": "r²SCAN", "program": "dft", "energy_above_hull_meV_per_atom": 0, "magnetic_order": "antiferromagnetic"}, "notes_on_the_results": {"notes": ["The forces are those of the antiferromagnetic state that was calculated, at 0 K. Its spins then have less symmetry than the crystal, so the fit averages the force constants over their domains, and misses the harmonic forces by 2.4%. Heat that the spins carry is left out, and so is their scattering of phonons. That scattering would lower the lattice's part, above all where the spins are disordered. In our test at 300 K, MnF₂, MnO and MnTe, and NiO and Fe₂O₃ with a U, came out at 0.7 to 1.4 times their measured conductivities, but Cr₂O₃ at 3.4 times.", "The conductivity would be 13% higher without four-phonon scattering, and unchanged in the relaxation-time approximation.", "Our own correction for the longest sound waves, which phono3py's mesh samples poorly, gives 17% of the conductivity.", "The grains' walls are taken to scatter every phonon. The conductivity in grains includes 0.22 W/(m K) of tunnelling, which was calculated again with the walls' scattering added to the modes' widths.", "Tunnelling isn't calculated again for the mean values without four-phonon scattering and with one isotope of each element, but is held at 0.22 W/(m K).", "By the fitted force constants, the lowest optical mode at Γ is 94 cm⁻¹, with 72% of its kinetic energy on Ag, 16% on S and 11% on Cr; and the lowest mode of the waves that double the cell, at L, is 62 cm⁻¹, moving the atoms mostly across the wavevector, with 49% of its kinetic energy on Ag, 27% on S (19% on S2) and 24% on Cr. A mode can be low because its atoms are heavy, so these shares needn't show which atom is held most loosely.", "A separate calculation of its harmonic spectrum, by frozen waves, found no imaginary mode at its own wavevectors.", "The remaining notes are on the crystal's structure and ground state.", "In its magnetic order, a distortion strains the crystal by up to 0.2%, which is averaged out in the structure that is given.", "Without a U, the gap in r²SCAN of a compound with moments on an open d shell can be several times too narrow."]}, "run_times": {"this_property": ["Drawing of randomly displaced supercells: 2 s on 4 vCPUs (AMD EPYC).", "r²SCAN single point, 32 runs (spin-polarised): from 32 s (84 atoms, 4 k-points) to 3.5 min (140 atoms, 12 k-points) on 16 vCPUs (AMD EPYC), summing to 41 min.", "PBEsol+U single point, 2 runs (28 atoms, spin-polarised): 41 s (36 k-points) and 68 s (72 k-points) on 4 vCPUs (AMD EPYC).", "PBEsol+U relaxation (28 atoms, 36 k-points, spin-polarised, 5 steps): 26 s on 16 vCPUs (AMD EPYC).", "PBEsol+U single point with band energies, 2 runs (28 atoms, 72 k-points, spin-polarised): 27 s (bands at 6 k-points) and 45 s (bands at 29 k-points) on 16 vCPUs (AMD EPYC).", "PBEsol+U DFPT permittivity and Born charges with their ground state (28 atoms, 75 k-points, 384-point k-mesh for the field's response in a reduced basis, spin-polarised): 6.7 min on 32 vCPUs (AMD EPYC).", "phono3py and FourPhonon, phonon Boltzmann transport with three-phonon scattering and randomly sampled four-phonon processes, after a fit of force constants to given forces (14 atoms, 729 three-phonon q-points): 99 s on 16 vCPUs (AMD EPYC).", "Together these used 15 vCPU-hours."]}}